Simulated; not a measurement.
{"formula": "La3CuSnSe7", "space_group": "P6_3", "property": "effective masses", "method": {"name": "r²SCAN+rVV10 without spin–orbit coupling or phonons, as the bare bands' conductivity masses, averaged over each edge's carriers at 300 K", "program": "The DFT code and BoltzTraP2 26.3.1", "known_error": "In our tests against HSE06 with spin–orbit coupling, r²SCAN's mean masses were 8% off for the electrons of 12 semiconductors and 13% off for the holes of nine, which were mostly too light."}, "notes": ["A carrier's mass is the harmonic mean over directions.", "The distance to the next band is the least at one k-point, among the states within 0.1 eV of the edge.", "Spin–orbit coupling on its heavy atoms can change the masses markedly.", "Coordinates of k are in the reciprocal axes of the conventional cell.", "The remaining notes are on the crystal's structure and ground state.", "r²SCAN+rVV10 puts Cu's and Ag's filled d levels too high, so such a compound's gap is typically 0.6 to 1.1 eV too narrow, and can close."], "structure": {"cell": {"a": 10.719, "c": 6.313}, "sites": [["La", "6c", 0.1372, 0.3561, 0], ["Cu", "2a", 0, 0, 0.4624], ["Sn", "2b", "1/3", "2/3", 0.5804], ["Se", "2b", "1/3", "2/3", 0.1864], ["Se", "6c", 0.0858, 0.5701, 0.7451], ["Se", "6c", 0.099, 0.2532, 0.4751]], "relaxed_in": "r²SCAN+rVV10", "starting_structure": "a calculated one from the Materials Project"}, "values": {"electron_mass_mₑ": 0.78, "electron_masses_by_direction_mₑ": {"in the ab plane": 1.1, "along c": 0.49}, "electron_density_of_states_mass_mₑ": 1.3, "effective_density_of_conduction_states_at_300_K_per_cm3": 3.6e+19, "conduction_bottom_at": "near k = (0, 0, 0.33)", "distance_to_the_next_conduction_band_eV": 0.37, "hole_mass_mₑ": 1.3, "hole_masses_by_direction_mₑ": {"in the ab plane": 1.0, "along c": 4.2}, "hole_density_of_states_mass_mₑ": 2.1, "effective_density_of_valence_states_at_300_K_per_cm3": 7.7e+19, "valence_top_at": "near k = (0, 0, 0.14)", "distance_to_the_next_valence_band_eV": 0.0}, "ground_state": {"method": "r²SCAN+rVV10", "program": "dft", "energy_above_hull_meV_per_atom": 0, "magnetic_order": "none"}, "run_times": {"this_property": ["r²SCAN+rVV10 single point with band energies, 6 runs (24 atoms, 36 k-points): from 64 s (bands at 16 k-points) to 16 min (bands at 320 k-points) on 16 vCPUs (AMD EPYC), summing to 46 min.", "BoltzTraP2, band interpolation and Boltzmann transport (24 atoms, 8 bands, 553 irreducible k-points): 14 s on 4 vCPUs (AMD EPYC).", "Together these used 12 vCPU-hours."]}}